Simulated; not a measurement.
{"formula": "Sr2PdZn5", "space_group": "Cmcm", "property": "electric field gradients and quadrupole couplings", "method": {"name": "r²SCAN", "program": "our DFT code", "known_error": "In our tests on 74 crystals, 83 quadrupole couplings of various elements lay typically 10% from the measured ones, and within 25% four times in five, though small ones can be far off."}, "notes": ["The gradients are for atoms at rest. Vzz is the tensor's principal value of largest size. A coupling is the size of eQVzz/h, for the isotope's tabulated quadrupole moment Q (Stone, IAEA, INDC(NDS)-0833, 2021). A site's number counts its element's sites in the structure's order.", "The gradient at Pd is what is left of large parts that cancel. In our repeats of gradients over 0.3 × 10²¹ V/m² that passed our other checks, our DFT code's and VASP's sizes differed by over a quarter at 3 of 36 sites of Pd and 12 of 55 of Pt."], "caution": "Some of these results are doubtful; see the notes after them.", "structure": {"cell": {"a": 4.5, "b": 16.44, "c": 9.14}, "sites": [["Sr", "4a", 0, 0, 0], ["Sr", "4c", 0, 0.1969, 0.25], ["Pd", "4c", 0, 0.5617, 0.25], ["Zn", "4c", 0, 0.404, 0.25], ["Zn", "8f", 0, 0.1853, 0.6126], ["Zn", "8f", 0, 0.3455, 0.5148]], "relaxed_in": "r²SCAN", "starting_structure": "a calculated one from the Alexandria database"}, "values": {"sites": {"Sr1": {"Vzz_1e21_V_per_m2": 2.59, "asymmetry": 0.32, "isotope": "87Sr", "quadrupole_coupling_size_MHz": 19.1, "highest_NQR_line_MHz": 3.15}, "Sr2": {"Vzz_1e21_V_per_m2": -4.85, "asymmetry": 0.6, "isotope": "87Sr", "quadrupole_coupling_size_MHz": 35.7, "highest_NQR_line_MHz": 5.78}, "Pd": {"Vzz_1e21_V_per_m2": 8.22, "asymmetry": 0.24, "isotope": "105Pd", "quadrupole_coupling_size_MHz": 131, "highest_NQR_line_MHz": 38.9}, "Zn1": {"Vzz_1e21_V_per_m2": 2.32, "asymmetry": 0.52, "Vzz_axis": "along a", "isotope": "67Zn", "quadrupole_coupling_size_MHz": 6.85, "highest_NQR_line_MHz": 1.96}, "Zn2": {"Vzz_1e21_V_per_m2": 3.79, "asymmetry": 0.27, "Vzz_axis": "towards a neighbouring Zn", "isotope": "67Zn", "quadrupole_coupling_size_MHz": 11.2, "highest_NQR_line_MHz": 3.3}, "Zn3": {"Vzz_1e21_V_per_m2": 3.0, "asymmetry": 0.28, "Vzz_axis": "towards a neighbouring Zn", "isotope": "67Zn", "quadrupole_coupling_size_MHz": 8.84, "highest_NQR_line_MHz": 2.61}}}, "ground_state": {"method": "r²SCAN", "program": "our DFT code", "energy_above_hull_meV_per_atom": 50, "magnetic_order": "none"}, "notes_on_the_results": {"notes": ["At Sr1, Sr2 and Pd, a coarser mesh of k-points may change the gradient by up to a quarter, or by 0.04 × 10²¹ V/m² where it is small."]}, "run_times": {"this_property": ["Our DFT code, r²SCAN single point with electric field gradients, 2 runs (16 atoms): 17 s (270 k-points) and 29 s (600 k-points) on 16 vCPUs (AMD EPYC)."]}}